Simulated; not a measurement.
{"formula": "Sc3PdAuIn3", "space_group": "P-6", "property": "electric field gradients and quadrupole couplings", "method": {"name": "r²SCAN", "program": "our DFT code", "known_error": "These runs use's own PAW data, which differ from the ground state's."}, "notes": ["The gradients are for atoms at rest. Vzz is the tensor's principal value of largest size. A coupling is the size of eQVzz/h, for the isotope's tabulated quadrupole moment Q (Stone, IAEA, INDC(NDS)-0833, 2021).", "Spin–orbit coupling is left out, which can move the gradients at and beside Au and In. In our tests it moved some heavy elements' by next to nothing, and Bi's in Bi₂Se₃ by over half."], "caution": "Some of these results are doubtful; see the notes after them.", "values": {"sites": {"Sc": {"Vzz_1e21_V_per_m2": 2.64, "asymmetry": 0.51, "isotope": "45Sc", "quadrupole_coupling_size_MHz": 14.0, "highest_NQR_line_MHz": 2.93}, "Pd": {"Vzz_1e21_V_per_m2": 7.86, "asymmetry": 0.0, "isotope": "105Pd", "quadrupole_coupling_size_MHz": 125, "highest_NQR_line_MHz": 37.6}, "Au": {"Vzz_1e21_V_per_m2": 13.1, "asymmetry": 0.0, "Vzz_axis": "along c", "isotope": "197Au", "quadrupole_coupling_size_MHz": 173, "highest_NQR_line_MHz": 86.6}, "In": {"Vzz_1e21_V_per_m2": -9.66, "asymmetry": 0.32, "isotope": "115In", "quadrupole_coupling_size_MHz": 180, "highest_NQR_line_MHz": 29.8}}}, "structure": {"cell": {"a": 7.497, "c": 3.399}, "sites": [["Sc", "3j", 0.0781, 0.3253, 0], ["Pd", "1b", 0, 0, 0.5], ["Au", "1d", "1/3", "2/3", 0.5], ["In", "3k", 0.43, 0.3309, 0.5]], "relaxed_in": "r²SCAN", "starting_structure": "a calculated one from the Open Quantum Materials Database"}, "ground_state": {"method": "r²SCAN", "program": "our DFT code", "energy_above_hull_meV_per_atom": 9, "magnetic_order": "none"}, "notes_on_the_results": {"notes": ["By Löwdin's projections in our DFT code, Au's d orbitals hold 9.56 electrons, and dxy + dx²−y² − (dxz + dyz)/2 − dz² is −0.04, with z along the axis of Vzz. These counts move charge from anions to cations, so they compare only between sites with like neighbours, and to about 0.03 electron. A positive imbalance makes Vzz more positive, but uneven p orbitals, which aren't counted, often outweigh it.", "The gradient at Pd is what is left of large parts that cancel. In our repeats of gradients over 0.3 × 10²¹ V/m² that passed our other checks, our DFT code's and VASP's sizes differed by over a quarter at 3 of 36 sites of Pd.", "The gradient at Au is less sure than the known error says. Those of linear gold(I) were 11 to 38% too small, and those of square-planar gold(III) up to 1.9 mm/s off, most of all where the measured one is near zero.", "At Sc, Pd and In, a coarser mesh of k-points may change the gradient by up to a quarter, or by 0.04 × 10²¹ V/m² where it is small."]}, "run_times": {"this_property": ["Our DFT code, r²SCAN single point with electric field gradients (8 atoms, 2,904 k-points): 2.2 min on 4 vCPUs (Intel Xeon).", "Our DFT code, r²SCAN single point with electric field gradients on a coarser k-mesh as a check (8 atoms, 1,425 k-points): 98 s on 4 vCPUs (Intel Xeon).", "Our DFT code, r²SCAN single point (8 atoms, 735 k-points): 40 s on 4 vCPUs (AMD EPYC).", "Together these used 18 vCPU-minutes."]}}